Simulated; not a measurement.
{"formula": "YPtSb", "space_group": "F-43m", "property": "point defect", "of": {"defect": "N on Sb's site"}, "method": {"name": "r²SCAN supercell at one k-point, searched from several starting structures in PBEsol, corrected for its size, and set against HSE06's band edges", "program": "VASP 6.6.1, with our DFT code for the band edges and the permittivity, and pydefect 0.10.1 for the correction", "known_error": "This sort of defect wasn't checked systematically, but donors' levels deeper than 0.1 eV were 0.4 eV from measured ones on average, and anion vacancies' 0.6 eV; formation energies were 0.5 eV off for Schottky and Frenkel pairs, nearly all in halides, and a like calculation of neutral oxygen vacancies was 0.8 eV off."}, "notes": ["N₂ is taken as no richer than at 1000 K and 1 bar, and all else is at 0 K.", "The remaining notes are on the crystal's structure and ground state.", "The ground state's two gaps alone don't show whether spin–orbit coupling has inverted the bands.", "With spin–orbit coupling a gap in r²SCAN is usually too narrow, unless the bands are inverted, so it needn't be nearer the real one than the gap without."], "caution": "Some of these results are doubtful; see the notes after them.", "structure": {"cell": {"a": 6.585}, "sites": [["Y", "4a", 0, 0, 0], ["Pt", "4c", 0.25, 0.25, 0.25], ["Sb", "4b", 0.5, 0.5, 0.5]], "relaxed_in": "r²SCAN", "starting_structure": "a measured one from the Crystallography Open Database"}, "values": {"host_band_gap_eV": 0.79, "stable_charges": [0, -1], "transition_levels": [{"charges": "0/-1", "above_valence_band_eV": 0.18, "below_conduction_band_eV": 0.61}], "formation_energy_with_fermi_level_at_valence_band_top_eV": {"+1": 5.27, "0": 4.33, "-1": 4.51, "-3": 6.19, "-4": 7.35}, "formation_energy_with_fermi_level_in_mid_gap_eV": 4.11, "growth_for_these_energies": {"favours_the_defect": "most", "chemical_potentials_from_elements_at_0_K_eV": {"N": -1.03, "Sb": -0.74}, "in_equilibrium_with": ["N₂ gas at 1000 K and 1 bar", "solid YN from the Materials Project", "solid YPt₃ from the Materials Project"]}, "unpaired_electrons": {"0": 0, "-1": 1}, "capture_of_a_carrier": {"charge_before": 0, "captures": "electron", "zero_phonon_line_eV": 0.61, "relaxation_energy_eV": 0.07, "mean_phonon_energy_meV": null, "huang_rhys_factor": null, "classical_barrier_to_nonradiative_capture_eV": null, "emission_peak_if_radiative_eV": 0.54, "emission_width_at_300_K_eV": 0.14}}, "ground_state": {"method": "r²SCAN", "program": "our DFT code", "energy_above_hull_meV_per_atom": 0, "magnetic_order": "none"}, "notes_on_the_results": {"notes": ["Charges from +2 to −4 were calculated, in a supercell of 48 atoms whose images lie 11.4 Å apart. There, at one mean-value k-point, away from Γ, VASP relaxed 28 defect structures with PBEsol, and then, with r²SCAN, the best at each charge that the defect held. A relaxation stops, often at its first step in the second functional, once it is predicted to gain under 4 meV more in the first or 8 meV in the second, and that gain is counted. One that runs out of steps may have up to 50 meV left. The size correction (after Kumagai and Oba) uses a static permittivity of 19.3. Across a direct gap of only 0.46 eV that permittivity may be too large, and so the correction too small.", "Aligned by the mean electrostatic potential, HSE06's valence-band top lies 0.14 eV below r²SCAN's, and its conduction-band bottom 0.20 eV above r²SCAN's, whose gap is 0.44 eV with the supercell's settings. These values leave out spin–orbit coupling, which narrows the ground state's gap by 0.21 eV. Unless it is said below, a deep level stays put while those edges move, so its depth changes by that edge's shift.", "At a charge of 0, it has 3 Y at 2.28 Å and 1 Pt at 3.00 Å, where Sb had 4 Pt at 2.85 Å and 6 Y at 3.29 Å (of which 3 Y are now 4.11 to 4.15 Å away and 3 Pt are now 3.09 to 4.34 Å away), and lies 1.3 Å off the site. At a charge of −1, with one unpaired electron and 68% of the atoms' spin on one Pt, four Y and one N, it has 3 Y at 2.25 Å and 1 Pt at 3.02 Å, where Sb had 4 Pt at 2.85 Å and 6 Y at 3.29 Å (of which 3 Y are now 4.17 to 4.21 Å away and 3 Pt are now 3.11 to 4.38 Å away), and lies 1.4 Å off the site.", "At a charge of −4 it or the atoms near it can rearrange, but the best such structure that was found misses being stable by 0.47 eV where it comes nearest: it has 3 Y at 2.11 to 2.28 Å and 1 Pt at 2.26 Å, where Sb had 4 Pt at 2.85 Å and 6 Y at 3.29 Å (of which 3 Y are now 3.76 to 4.42 Å away and 3 Pt are now 3.46 to 4.37 Å away), and lies 1.5 Å off the site, and one Y atom has moved 1.3 Å towards the defect's site.", "At a charge of 0 the defect can capture an electron from the conduction-band bottom, which frees 0.61 eV. The atoms then move, by 1.7 amu^½ Å in mass-weighted distance, and give 0.07 eV to phonons, so the emission peaks at 0.54 eV. They relax too little within the cell for the phonons' energy to be told from noise, but by a classical estimate the band is 0.14 eV wide at half its height at 300 K. As it came, that energy is 20 meV, for a Huang–Rhys factor of 3.6, which is only for information. The two states' parabolas cross 1.0 eV up, which is the classical barrier to capture without light. Any error in HSE06's gap passes into these energies. With so little relaxation the barrier can't be told from noise either. In our tests in GaN, this method's emission peaks were 0.15 to 0.9 eV too low.", "These numbers aren't settled, and are only for information. With the Fermi level at the valence-band top, the formation energy came out at 5.48 eV at a charge of −2.", "With the Fermi level at the valence-band top, the formation energy is 5.89 eV at a charge of +2. By these runs that charge is never stable, and in a larger cell the defect may not keep it.", "At a charge of +1 and −3, where it isn't stable, the last carriers may be the band's own, which only so small a cell holds near the defect. The size correction reaches 2.2 eV, so the energy at a charge of −4 is less sure. An electron that might trap itself beside it wasn't sought. Only the nearest neighbours are listed, so longer bonds may be left out.", "The remaining notes are on the crystal's structure and ground state.", "Without spin–orbit coupling, a narrow gap in r²SCAN of a compound of Sb, Te, Hg or Tl can be too wide as well as too narrow."]}, "run_times": {"this_property": ["Our DFT code, r²SCAN single point (3 atoms, 5×5×5 k-mesh): 6 s on 4 vCPUs (AMD EPYC).", "Our DFT code, HSE06 single point (3 atoms, 6×6×6 k-mesh): 9 s on 16 vCPUs (AMD EPYC).", "Our DFT code, r²SCAN single point with band energies (3 atoms, 7×7×7 k-mesh, bands at 4 k-points): 5 s on 4 vCPUs (AMD EPYC).", "Our DFT code, r²SCAN DFPT Γ-point phonons, permittivity and Born charges with their ground state (3 atoms, 8×8×8 k-mesh, further k-points of its own for the field's response): 38 s on 4 vCPUs (AMD EPYC).", "pydefect, finite-size charge corrections, 33 runs: 1 to 3 s each on 4 vCPUs (AMD EPYC), summing to 64 s.", "Its runs, timed or not, include those on the perfect crystal, and any on an element, but not those behind its hull of competing phases."]}}